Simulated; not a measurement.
{"formula": "MgHf2Rh4Zn", "space_group": "R-3m", "property": "orbital make-up of the electronic states", "method": {"name": "r²SCAN, with Löwdin's projections of the states", "program": "our DFT code", "known_error": "In our tests on 61 crystals, our DFT code and VASP agreed within 0.05 eV on a centre and 1 point on a share nine times in ten, but another choice of orbitals often changes a share by 10 to 60% of itself, and typically moves a centre by 0.1 eV, or by 0.3 for an early metal's d and 0.7 for a metal's p."}, "notes": ["Our DFT code projects the states on free atoms' orbitals, made orthogonal by Löwdin's method, and our own script averages over energy, so counts and shares are approximate.", "A shell's centre is the mean energy of the middle 80% of its filled states, over all its element's atoms, and its marks are the means around their 10% and 90% points. Its count includes its share of the bonds, so a formally empty shell has one too.", "In our tests against measurement (in arXiv:1505.05245 and arXiv:2007.11150), r²SCAN put the d states of Zn and Cd 1.6 to 3.2 eV too high.", "Energies are from the Fermi level, and states are counted down to −12 eV, or −17 for Hf 5d and Zn 3d. A shell may have gaps between its marks, so its centre is a mean and needn't be a level. Weight in a distant band can pull a mark far out, and the centre too.", "Densities of states are of both spins, and are converged to about 5%, except beside narrow peaks and in dips. Those at the Fermi level are averaged over about 0.1 eV, so beside a steep edge they take in its tail.", "The rest of the states lies in shells that aren't named, such as most elements' outer s, or in no orbital, as between the atoms. Most metals' empty p shells aren't projected on, so their neighbours' counts and shares take in part of that weight.", "These states are calculated without spin–orbit coupling, which would split Hf 5d."], "values": {"filled_shells": {"Hf 5d": {"electrons_per_atom": 3.0, "centre_eV": -3.33, "lower_mark_eV": -5.4, "upper_mark_eV": -0.9}, "Rh 4d": {"electrons_per_atom": 8.5, "centre_eV": -3.11, "lower_mark_eV": -4.7, "upper_mark_eV": -1.8}, "Zn 3d": {"electrons_per_atom": 10.0, "centre_eV": -7.37, "lower_mark_eV": -7.4, "upper_mark_eV": -6.8}}, "states_at_the_fermi_level_per_eV_per_atom": 0.17, "mean_states_per_eV_per_atom_in_ranges_from_the_fermi_level": {"−1.5 to 0 eV": 0.34, "−0.3 to 0 eV": 0.11, "0 to 0.3 eV": 0.32, "0 to 1.5 eV": 0.55}, "shares_at_the_fermi_level_percent": {"Hf 5d": 40, "Rh 4d": 31, "the rest": 29}, "states_at_the_fermi_level_per_eV_per_atom_of_its_element": {"Hf 5d": 0.28, "Rh 4d": 0.11, "Zn 3d": 0.004}}, "structure": {"cell": {"a": 4.437, "c": 21.763}, "sites": [["Mg", "3a", 0, 0, 0], ["Hf", "6c", 0, 0, 0.2483], ["Rh", "6c", 0, 0, 0.1252], ["Rh", "6c", 0, 0, 0.3753], ["Zn", "3b", 0, 0, 0.5]], "relaxed_in": "r²SCAN", "starting_structure": "a calculated one from the Alexandria database"}, "ground_state": {"method": "r²SCAN", "program": "our DFT code", "energy_above_hull_meV_per_atom": 3, "magnetic_order": "none"}, "notes_on_the_results": {"notes": ["Within 1.5 eV of the Fermi level the density of states, per eV and atom and averaged over about 0.1 eV, is highest (0.78) at +0.50 eV. Within 1.5 eV of the Fermi level it is lowest (0.11) at −0.15 eV."]}, "run_times": {"this_property": ["Our DFT code, r²SCAN single point with density of states (8 atoms, 9×9×9 k-mesh, 17×17×17 k-mesh for the density of states): 28 s on 16 vCPUs (AMD EPYC)."]}}